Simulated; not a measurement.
{"formula": "Ca2RuCu3Ga4", "space_group": "P-4m2", "property": "orbital make-up of the electronic states", "method": {"name": "r²SCAN, with Löwdin's projections of the states", "program": "our DFT code", "known_error": "In our tests on 61 crystals, our DFT code and VASP agreed within 0.05 eV on a centre and 1 point on a share nine times in ten, but another choice of orbitals often changes a share by 10 to 60% of itself, and typically moves a centre by 0.1 eV, or by 0.3 for an early metal's d and 0.7 for a metal's p."}, "notes": ["Our DFT code projects the states on free atoms' orbitals, made orthogonal by Löwdin's method, and our own script averages over energy, so counts and shares are approximate.", "A shell's centre is the mean energy of the middle 80% of its filled states, over all its element's atoms, and its marks are the means around their 10% and 90% points. Its count includes its share of the bonds, so a formally empty shell has one too.", "Energies are from the Fermi level, and states are counted down to −12 eV, or −17 for Ga 4s and Ga 4p. A shell may have gaps between its marks, so its centre is a mean and needn't be a level. Weight in a distant band can pull a mark far out, and the centre too.", "Densities of states are of both spins, and are converged to about 5%, except beside narrow peaks and in dips. Those at the Fermi level are averaged over about 0.1 eV, so beside a steep edge they take in its tail.", "The rest of the states lies in shells that aren't named, such as most elements' outer s, or in no orbital, as between the atoms. Most metals' empty p shells aren't projected on, so their neighbours' counts and shares take in part of that weight.", "The empty d shell of Ca is projected on for the shares, and not for the counts.", "The d shell of Ca is wide enough to take in part of the neighbours' states, so its weight at the Fermi level can be too high."], "values": {"filled_shells": {"Ru 4d": {"electrons_per_atom": 7.6, "centre_eV": -1.88, "lower_mark_eV": -4.1, "upper_mark_eV": -0.6}, "Cu 3d": {"electrons_per_atom": 9.7, "centre_eV": -3.33, "lower_mark_eV": -4.0, "upper_mark_eV": -2.5}, "Ga 4s": {"electrons_per_atom": 1.3, "centre_eV": -6.4, "lower_mark_eV": -8.9, "upper_mark_eV": -1.8}, "Ga 4p": {"electrons_per_atom": 2.6, "centre_eV": -2.69, "lower_mark_eV": -6.3, "upper_mark_eV": -0.4}}, "states_at_the_fermi_level_per_eV_per_atom": 0.37, "mean_states_per_eV_per_atom_in_ranges_from_the_fermi_level": {"−1.5 to 0 eV": 0.51, "−0.3 to 0 eV": 0.43, "0 to 0.3 eV": 0.35, "0 to 1.5 eV": 0.39}, "shares_at_the_fermi_level_percent": {"Ga 4p": 44, "Ru 4d": 19, "Ca 3d": 16, "Cu 3d": 7, "Ga 4s": 5, "the rest": 10}, "states_at_the_fermi_level_per_eV_per_atom_of_its_element": {"Ca 3d": 0.29, "Ru 4d": 0.68, "Cu 3d": 0.086, "Ga 4s": 0.05, "Ga 4p": 0.4}}, "structure": {"cell": {"a": 4.047, "c": 10.604}, "sites": [["Ca", "2g", 0, 0.5, 0.2529], ["Ru", "1a", 0, 0, 0], ["Cu", "1b", 0.5, 0.5, 0], ["Cu", "2g", 0, 0.5, 0.6359], ["Ga", "1c", 0.5, 0.5, 0.5], ["Ga", "1d", 0, 0, 0.5], ["Ga", "2g", 0, 0.5, 0.8684]], "relaxed_in": "r²SCAN", "starting_structure": "a calculated one from the Alexandria database"}, "ground_state": {"method": "r²SCAN", "program": "our DFT code", "energy_above_hull_meV_per_atom": 23, "magnetic_order": "none"}, "notes_on_the_results": {"notes": ["Within 1.5 eV of the Fermi level the density of states, per eV and atom and averaged over about 0.1 eV, is highest (0.69) at −0.65 eV. Within 1.5 eV of the Fermi level it is lowest (0.31) at +0.50 eV."]}, "run_times": {"this_property": ["Our DFT code, r²SCAN single point with density of states, 2 runs (10 atoms, 324 k-points, 1,792-point k-mesh for the density of states): 33 to 38 s each on 16 vCPUs (AMD EPYC).", "Of these, the runs added for the analysis of the shells (methods run: r²SCAN) used 10 vCPU-minutes.", "Of these, the runs added for the analysis of the Fermi level (methods run: r²SCAN) used 8.8 vCPU-minutes.", "A calculation may also rest on runs that weren't added for it."]}}